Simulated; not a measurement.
{"formula": "BaMn(PO4)ClF", "space_group": "P2_1/c", "property": "refractive index and optical absorption", "method": {"name": "r²SCAN+U by independent particles, moved to HSE06's gap, without excitons, local fields, phonons or spin–orbit coupling", "program": "dft", "known_error": "We have no test on magnets, and in our tests on 54 other crystals with direct gaps over 1.2 eV, it missed the refractive index measured below the gap by 3% on average."}, "notes": ["The onsets share the error of HSE06's gap. In our tests on 44 magnetic insulators of 3d metals, HSE06 missed the measured gap, mostly an edge of absorption, by 0.7 eV on average, and was usually too wide.", "Coordinates of k are in the reciprocal axes of the conventional cell.", "The remaining notes are on the crystal's structure and ground state.", "In our tests on oxides, the gap in r²SCAN with a U missed measured ones by 0.5 eV on average, and was about as often too wide as too narrow.", "r²SCAN+U can choose the wrong magnetic order, or give one to a crystal that really has none."], "caution": "Some of these results are doubtful; see the notes after them.", "structure": {"cell": {"a": 7.305, "b": 8.597, "c": 8.937, "beta": 107.42}, "sites": [["Ba", "4e", 0.0423, 0.2301, 0.3847], ["Mn", "4e", 0.3878, 0.0013, 0.7256], ["P", "4e", 0.4486, 0.7485, 0.9884], ["O", "4e", 0.3153, 0.6544, 0.3555], ["O", "4e", 0.3181, 0.6534, 0.0606], ["O", "4e", 0.4113, 0.1507, 0.8871], ["O", "4e", 0.4171, 0.1454, 0.5717], ["Cl", "4e", 0.2321, 0.0332, 0.1724], ["F", "4e", 0.0936, 0.0697, 0.6555]], "relaxed_in": "r²SCAN+U (U = 1.7 eV on Mn)", "starting_structure": "a calculated one from the Materials Project"}, "values": {"refractive_index_at_long_wavelengths": 1.79, "electronic_permittivity": 3.22, "refractive_index_at_589_nm": 1.84, "refractive_index_at_589_nm_by_polarisation": {"perpendicular to the bc plane": 1.74, "along b": 1.89, "along c": 1.9}, "birefringence_at_long_wavelengths": 0.111, "birefringence_at_589_nm": 0.155, "abbe_number": null, "onset_of_direct_absorption_at_1_per_μm_eV": 3.03, "onset_above_band_gap_eV": 0.46, "onset_of_direct_absorption_at_10_per_μm_eV": 3.55, "direct_absorption_at_589_nm_per_μm": 0, "efficiency_of_an_ideal_solar_cell_0.5_μm_thick_by_direct_absorption_percent": 4.2}, "ground_state": {"method": "r²SCAN+U", "program": "dft", "energy_above_hull_meV_per_atom": 0, "magnetic_order": "antiferromagnetic"}, "notes_on_the_results": {"notes": ["Every transition is moved up by 1.48 eV, which makes the least direct gap 2.57 eV, as in HSE06. That is also its band gap.", "The transition across r²SCAN+U's least direct gap, at the zone-boundary point k = (0.5, 0, 0), is forbidden or nearly so: its Kane energy 2|p|²/m is under 0.01 eV. The first transition at that point whose mean Kane energy is 1 eV or more lies 2.84 eV higher.", "Direct absorption that is under 1 per μm, but can still matter in a thick piece, begins at the least direct gap of 2.57 eV.", "Some polarisation reaches 1 per μm at 3.02 eV, and at 4.89 eV all of them do, a spread of 1.87 eV. The first polarisation lies along c and the last perpendicular to the bc plane, 88° apart.", "Up to 10 eV, the mean ε₂, smoothed, has peaks of 1.0 at 3.6 eV, 0.80 at 5.6 eV, 1.4 at 6.3 eV and 1.6 at 7.5 eV.", "The mean index rises by 0.0528 from 656 to 486 nm, for an Abbe number of 16.0, which doesn't count, since the crystal absorbs at or near those wavelengths.", "Sunlight (AM1.5G) offers 5.4 mA/cm² above the band gap of 2.57 eV, of which a film 500 nm thick on a mirror, with no reflection at its front, absorbs 2.0. With only the radiative loss of a perfect absorber with that gap, a film's efficiency would be 4.2%. That is as uncertain as the absorption near the edge.", "The shift exceeds the gap that it corrects, so the strength of the absorption near the edge is uncertain. Where that absorption is strong, the index is uncertain too, even at long wavelengths. In a magnet one shift for all transitions is crude, and those within an ion's own shell, which colour many such crystals, are missing."]}, "run_times": {"this_property": ["HSE06 single point with band energies (36 atoms, 20 k-points, bands at 7 k-points, spin-polarised): 2.4 min on 32 vCPUs (AMD EPYC).", "r²SCAN+U single point with independent-particle optics, 2 runs (36 atoms, 72 k-points, spin-polarised): 3.4 min (1 k-point for the optics, 87 empty bands) and 66 min (152 empty bands) on 16 vCPUs (AMD EPYC).", "Together these used 20 vCPU-hours."]}}